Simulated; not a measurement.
{"material": "amorphous Al₃O₃N", "defect": "Ni in place of Al", "method": "These results are calculated by density functional theory, in the hybrid HSE06 unless a key names another functional. The film is modelled by 6 periodic cells, with no surface, which were chosen from 12 for a low energy and a wide gap. First the learned potential PET-MAD-S 1.6 quenched them from the melt at about 60 K/ps, with springs to keep hot anions from pairing. r²SCAN then aged each by keeping whichever of over 100 local disturbances lowered it, and r²SCAN+rVV10 relaxed it to zero stress. Plain r²SCAN then relaxed its atoms once more. Each site is a random Al atom of a cell. The film only relaxes about the defect, and isn't melted or annealed with it, so an impurity that was there during growth may be bonded otherwise. Our plane-wave PAW DFT code relaxed each charge at fixed volume and spin, first in r²SCAN (500 eV) from distorted starts and from the neighbouring charges' structures, and then in HSE06 (450 eV) from the best of those, at the k-point (¼, ¼, ¼), with Γ too for the band edges. Spin–orbit coupling and zero-point motion are left out. Charged cells have Kumagai and Oba's correction, and vertical levels that of Gake et al., both in our own code, with the film's dielectric constants from perturbation theory in r²SCAN, at Γ in one to three of its cells.", "known_error": "In our tests, mostly on vacancies, H and main-group guests in oxides and nitrides, a site's thermodynamic level in HSE06 moved by 0.05 eV in VASP at the same structures (root mean square), by 0.2 in a cell four times as large, and by 0.2 with 60% more starts, which moved a mean of six sites by 0.1. Most hardly moved, and a few by 1 eV or more. Those starts moved HSE06's vertical levels by 0.4 eV, and formation energies in both HSE06 and r²SCAN by 0.2, apart from two sites in Si₃N₄. Where we compared them, HSE06's gaps of such cells lay from about 1.5 eV under measured ones (SiO₂ and AlN) to about 1 over (Nb₂O₅), so whether a level near an edge is in a real film's gap isn't settled.", "check_against_measurements": "We found no measured level of an identified defect in an amorphous nitride. In HSE06, eleven vertical levels in amorphous oxides were 0.9 eV from measured absorption, photoemission and detrapping energies (root mean square), which misses our bar of 0.6, though an absorption also has the attraction that these leave out. The error in a change was 1.2 eV, against 2.1 for predicting none. HSE06's thermodynamic levels in two silicate glasses failed against redox potentials in melts: under 80% of pairs were in order, and changes were worse than predicting none. A melt compensates each charge and these cells don't, and the errors follow the defect's charge, by about 1 eV for each unit.", "definitions": "A level is the Fermi level at which two relaxed charges are equal in energy, whatever barrier lies between them. A vertical level keeps the atoms of its first charge, and has no attraction between electron and hole. Each method's edges are its own highest filled and lowest empty levels of the same cell with nothing added. They can be tail states, and they and the film's own traps can lie on the miscoordinated atoms that a fast quench leaves. U is the level at which a charge gains an electron less that at which it loses one. It is given only at sites where every carrier is on or beside the defect, and the spin on the Ni changes in both steps with no bond between anions made or broken, so its mean needn't be the difference of the mean levels. A carrier counts as spread if under about half of it lies in a sphere of 15 atoms' volume. So small a cell can't hold a shallow, hydrogen-like state. A state with no unpaired electron is spin-restricted. Each method has its own state of each charge, which is the lowest that it found, except that one with a spread carrier has to be 0.7 eV lower to count, and one with a carrier trapped elsewhere 0.5 eV. Charges that weren't tried can be lower, as the film itself can trap further carriers. A bond is any contact within 0.45 Å of the covalent radii's sum that no third atom bridges at over 80°. Formation energies have the Fermi level at the method's own valence edge, and exchange atoms with fcc Ni and fcc Al. They leave out what the glass itself gained, where undoing the defect shows a gain. If the Ni held all the change, its formal valence would be the charge plus 3. An atom's spin or share is that in its Voronoi cell.", "charges_tried": ["+1", "0", "−1", "−2"], "site": "3 of 6", "place_angstrom": [7.28, 9.1, 10.59], "bonds_of_the_Al_that_was_there_in_r2scan": "O at 1.73, O at 1.75, N at 1.82, O at 1.84 Å", "the_host_cells_atoms_by_number_of_bonds_in_r2scan": {"Al": {"4": 30, "5": 18}, "N": {"4": 16}, "O": {"2": 2, "3": 42, "4": 4}}, "structure_before_relaxing_made_from_the_r2scan_host": {"lattice_angstrom": [[10.847, -0.147, 0.051], [-0.147, 10.408, 0.004], [0.052, 0.003, 10.588]], "positions_angstrom": {"Al1": [5.86, 2.33, 2.82], "Al2": [1.14, 2.17, 2.41], "Al3": [4.69, 9.88, 2.21], "Al4": [3.04, 9.25, 5.79], "Al5": [9.18, 1.27, 5.56], "Al6": [9.52, 7.9, 7.76], "Al7": [4.68, 2.75, 0.03], "Al8": [5.92, 0.43, 5.23], "Al9": [10.06, 4.05, 5.0], "Al10": [2.42, 0.37, 0.4], "Al11": [1.99, 4.56, 0.81], "Al12": [1.47, 9.47, 2.86], "Al13": [9.42, 0.14, 8.49], "Al14": [7.47, 4.76, 3.58], "Al15": [8.58, 6.96, 5.3], "Al16": [4.9, 5.18, 2.05], "Al17": [6.89, 4.05, 8.96], "Al18": [5.64, 7.98, 4.81], "Al19": [2.44, 7.37, 8.73], "Al20": [6.34, 5.87, 6.72], "Al21": [0.89, 0.47, 5.05], "Al22": [10.2, 4.46, 2.13], "Al23": [5.68, 1.52, 8.08], "Al24": [4.37, 9.82, 9.83], "Al25": [8.96, 5.16, 7.71], "Al26": [10.89, 2.48, 7.29], "Al27": [6.15, 7.39, 1.9], "Al28": [8.81, 2.18, 2.23], "Al29": [2.03, 5.33, 3.52], "Al30": [9.88, 5.41, 10.22], "Al31": [7.65, 1.55, 0.05], "Al32": [7.11, 3.13, 5.82], "Al33": [10.86, 2.39, 10.4], "Al34": [1.05, 7.64, 5.66], "Al35": [4.49, 4.1, 4.77], "Al36": [3.51, 6.43, 6.39], "Al37": [8.67, 9.84, 3.88], "Al38": [9.2, 7.65, 2.17], "Al39": [1.35, 4.98, 6.85], "Al40": [6.47, 8.73, 7.71], "Al41": [3.14, 1.87, 6.47], "Al42": [3.14, 7.53, 0.86], "Al43": [1.42, 9.88, 8.01], "Al44": [0.61, 7.22, 1.1], "Al45": [10.03, 10.27, 1.04], "Al46": [3.24, 3.97, 8.44], "Al47": [5.34, 6.79, 9.55], "N48": [9.84, 6.17, 1.33], "N49": [2.04, 6.25, 1.81], "N50": [10.41, 4.31, 6.87], "N51": [2.11, 8.34, 7.2], "N52": [4.8, 6.65, 0.9], "N53": [2.94, 9.36, 1.62], "N54": [2.71, 5.7, 8.02], "N55": [0.28, 4.31, 0.18], "N56": [7.26, 4.31, 7.17], "N57": [1.93, 5.99, 5.39], "N58": [0.84, 1.2, 0.79], "N59": [6.37, 2.37, 9.6], "N60": [6.18, 3.52, 4.22], "N61": [-0.07, 8.85, 1.8], "N62": [8.71, -0.05, 10.26], "N63": [1.57, 9.09, 4.64], "O64": [4.05, 1.11, 0.27], "O65": [1.88, 3.29, 7.37], "O66": [5.08, 3.45, 1.61], "O67": [7.68, 0.53, 4.61], "O68": [6.18, 9.21, 5.92], "O69": [4.01, 10.74, 5.91], "O70": [8.46, 3.96, 2.39], "O71": [9.21, 0.36, 2.44], "O72": [1.53, 0.82, 3.41], "O73": [4.01, 7.81, 5.34], "O74": [1.78, 0.65, 6.67], "O75": [6.71, 6.66, 5.12], "O76": [5.5, 5.04, 9.3], "O77": [10.02, 6.49, 8.78], "O78": [7.69, 8.11, 1.38], "O79": [3.37, 2.87, 5.1], "O80": [7.11, 1.71, 1.76], "O81": [9.13, 1.43, 7.29], "O82": [5.59, 9.62, 0.63], "O83": [3.95, 8.03, 9.59], "O84": [6.5, 5.83, 2.6], "O85": [10.93, 1.62, 8.85], "O86": [5.53, 8.53, 3.12], "O87": [6.33, 1.68, 6.46], "O88": [3.89, 5.17, 3.5], "O89": [9.89, 10.2, 5.06], "O90": [8.23, 9.2, 7.74], "O91": [0.24, 4.96, 3.65], "O92": [4.14, 2.42, 7.94], "O93": [1.62, 7.53, 10.26], "O94": [5.42, 7.16, 7.59], "O95": [10.42, 2.67, 2.74], "O96": [10.18, 7.5, 6.08], "O97": [-0.25, 9.47, 8.3], "O98": [6.72, 7.94, 9.44], "O99": [3.24, 3.76, 10.23], "O100": [8.67, 2.87, 5.01], "O101": [8.14, 6.7, 7.09], "O102": [2.55, 10.19, 9.34], "O103": [8.51, 4.61, 9.43], "O104": [8.79, 5.36, 4.62], "O105": [0.13, 2.18, 5.47], "O106": [5.47, 10.18, 8.47], "O107": [4.74, 5.15, 6.16], "O108": [8.63, 8.07, 3.82], "O109": [5.2, 0.76, 3.4], "O110": [9.16, 2.33, 0.44], "O111": [2.15, 3.59, 2.28], "Ni112": [7.28, 9.1, 10.59]}}, "gap_in_hse06_ev": 4.9, "gap_in_r2scan_ev": 3.96, "levels": [{"charges": "+1/0", "above_valence_edge_in_hse06_ev": 0.97, "below_conduction_edge_in_hse06_ev": 3.93, "above_valence_edge_in_r2scan_ev": 0.37, "notes_on_hse06": ["Here a carrier lies mainly on the film's atoms beyond the defect's first neighbours at charge +1, in a trap that the film has anyway or that the defect made."]}, {"charges": "0/−1", "above_valence_edge_in_hse06_ev": 2.17, "below_conduction_edge_in_hse06_ev": 2.73, "above_valence_edge_in_r2scan_ev": 1.94}, {"charges": "−1/−2", "above_valence_edge_in_hse06_ev": 4.05, "below_conduction_edge_in_hse06_ev": 0.85, "above_valence_edge_in_r2scan_ev": 3.23}], "vertical_levels": [{"from_charge": "0", "to_charge": "−1", "above_valence_edge_in_hse06_ev": 2.74, "below_conduction_edge_in_hse06_ev": 2.15}, {"from_charge": "−1", "to_charge": "0", "above_valence_edge_in_hse06_ev": 0.93, "below_conduction_edge_in_hse06_ev": 3.97}, {"from_charge": "−1", "to_charge": "−2", "above_valence_edge_in_hse06_ev": 5.09, "below_conduction_edge_in_hse06_ev": -0.19, "notes_on_hse06": ["Here it lies within the conduction band."]}, {"from_charge": "−2", "to_charge": "−1", "above_valence_edge_in_hse06_ev": 3.07, "below_conduction_edge_in_hse06_ev": 1.83}], "u_by_charge_in_hse06_ev": {"−1": 1.88}, "states_in_hse06": [{"charge": "+1", "unpaired_electrons": 2, "carriers": "some trapped elsewhere in the film", "lowest_of_the_charges_tried_at_fermi_levels": "below 0.97 eV", "formation_energy_in_r2scan_ev": 4.45, "correction_included_in_hse06_ev": 0.22, "bonds_of_the_added_Ni": "N at 1.83, O at 1.84, O at 1.85, O at 1.89 Å", "atoms_with_most_spin": [{"atom": "Ni112", "spin": 1.01}, {"atom": "N52", "spin": 0.44, "from_the_added_atom_angstrom": 4.2, "bonds": "Al at 1.82, Al at 1.84, Al at 2.05, Al at 2.17 Å"}, {"atom": "N49", "spin": 0.43, "from_the_added_atom_angstrom": 6.1, "bonds": "Al at 1.91, Al at 1.98, Al at 1.99, Al at 2.05 Å"}, {"atom": "O98", "spin": 0.12, "from_the_added_atom_angstrom": 1.8, "bonds": "Al at 1.78, Ni at 1.85, Al at 1.88 Å"}], "other_minima": [{"uncorrected_energy_over_this_in_hse06_ev": 0.57, "unpaired_electrons": 4}], "unpaired_electrons_tried_in_either_method": [0, 2, 4], "starts": {"HSE06": 4, "r²SCAN": 20}, "largest_force_ev_per_angstrom": 0.014, "relaxed_positions_of_atoms_that_moved_over_0.15_angstrom": {"Al14": [7.42, 4.89, 3.44], "Al26": [11.15, 2.59, 7.29], "Al27": [6.15, 7.64, 1.48], "Al31": [7.61, 1.39, 0.09], "Al40": [6.39, 8.83, 7.58], "Al42": [3.07, 7.67, 0.79], "Al46": [3.5, 4.06, 8.47], "Al47": [5.21, 6.61, 9.54], "N52": [4.45, 6.45, 0.87], "N62": [8.86, -0.13, 10.3], "O76": [5.3, 4.83, 9.15], "O78": [7.82, 8.43, 1.43], "O81": [8.62, 1.01, 7.32], "O82": [5.39, 9.36, 0.7], "O84": [6.49, 5.99, 2.41], "O85": [10.74, 1.68, 8.75], "O87": [6.23, 1.75, 6.36], "O90": [8.04, 8.83, 8.32], "O94": [5.69, 7.19, 7.8], "O98": [6.69, 7.23, 10.3], "O105": [0.06, 2.04, 5.66], "Ni112": [7.87, 8.65, 10.19]}}, {"charge": "0", "unpaired_electrons": 1, "carriers": "on or beside the defect", "lowest_of_the_charges_tried_at_fermi_levels": "above 0.97 eV and below 2.17 eV", "formation_energy_in_r2scan_ev": 4.82, "bonds_of_the_added_Ni": "O at 1.79, N at 1.82, O at 1.84, O at 1.90 Å", "atoms_with_most_spin": [{"atom": "Ni112", "spin": 0.95}, {"atom": "O98", "spin": 0.1, "from_the_added_atom_angstrom": 1.8, "bonds": "Al at 1.79, Ni at 1.79, Al at 1.92 Å"}], "unpaired_electrons_tried_in_either_method": [1, 3], "starts": {"HSE06": 1, "r²SCAN": 13}, "largest_force_ev_per_angstrom": 0.02, "relaxed_positions_of_atoms_that_moved_over_0.15_angstrom": {"Al14": [7.43, 4.89, 3.44], "Al26": [11.15, 2.59, 7.28], "Al27": [6.15, 7.61, 1.4], "Al31": [7.61, 1.39, 0.07], "Al40": [6.39, 8.84, 7.56], "Al46": [3.54, 4.11, 8.48], "Al47": [5.27, 6.65, 9.58], "N52": [4.6, 6.54, 0.83], "N62": [8.88, -0.1, 10.29], "O76": [5.3, 4.86, 9.12], "O78": [7.81, 8.46, 1.4], "O81": [8.66, 1.04, 7.31], "O82": [5.43, 9.4, 0.65], "O84": [6.53, 5.99, 2.42], "O85": [10.76, 1.68, 8.75], "O87": [6.24, 1.75, 6.36], "O90": [8.06, 8.87, 8.28], "O94": [5.72, 7.2, 7.77], "O98": [6.83, 7.25, 10.21], "O105": [0.07, 2.05, 5.64], "Ni112": [7.91, 8.68, 10.17]}}, {"charge": "−1", "unpaired_electrons": 2, "carriers": "on or beside the defect", "lowest_of_the_charges_tried_at_fermi_levels": "above 2.17 eV and below 4.05 eV", "formation_energy_in_r2scan_ev": 6.76, "correction_included_in_hse06_ev": 0.14, "bonds_of_the_added_Ni": "O at 1.86, N at 1.90, O at 1.99, O at 2.13 Å", "atoms_with_most_spin": [{"atom": "Ni112", "spin": 1.69}], "other_minima": [{"uncorrected_energy_over_this_in_hse06_ev": 0.06, "unpaired_electrons": 2}], "unpaired_electrons_tried_in_either_method": [0, 2], "starts": {"HSE06": 2, "r²SCAN": 14}, "largest_force_ev_per_angstrom": 0.045, "relaxed_positions_of_atoms_that_moved_over_0.15_angstrom": {"Al14": [7.42, 4.88, 3.47], "Al26": [11.12, 2.56, 7.27], "Al27": [6.16, 7.58, 1.4], "Al40": [6.42, 8.84, 7.53], "Al42": [3.04, 7.49, 0.97], "Al46": [3.55, 4.12, 8.49], "Al47": [5.28, 6.65, 9.6], "N52": [4.57, 6.52, 0.84], "N62": [8.9, -0.02, 10.26], "O76": [5.29, 4.86, 9.1], "O78": [7.76, 8.44, 1.57], "O81": [8.77, 1.15, 7.29], "O82": [5.41, 9.38, 0.65], "O83": [4.02, 8.01, 9.44], "O84": [6.5, 5.96, 2.45], "O85": [10.81, 1.68, 8.76], "O86": [5.42, 8.45, 3.03], "O90": [8.11, 8.95, 8.08], "O94": [5.74, 7.2, 7.77], "O98": [6.82, 7.18, 10.25], "O105": [0.09, 2.08, 5.59], "Ni112": [7.89, 8.7, 10.19]}}, {"charge": "−2", "unpaired_electrons": 1, "carriers": "on or beside the defect", "lowest_of_the_charges_tried_at_fermi_levels": "above 4.05 eV", "formation_energy_in_r2scan_ev": 10.0, "correction_included_in_hse06_ev": 0.66, "bonds_of_the_added_Ni": "N at 1.90, O at 1.91, O at 2.14, O at 2.34 Å", "atoms_with_most_spin": [{"atom": "Ni112", "spin": 0.93}], "unpaired_electrons_tried_in_either_method": [1, 3], "starts": {"HSE06": 1, "r²SCAN": 15}, "largest_force_ev_per_angstrom": 0.013, "relaxed_positions_of_atoms_that_moved_over_0.15_angstrom": {"Al14": [7.44, 4.91, 3.51], "Al27": [6.2, 7.67, 1.44], "Al37": [8.59, 9.79, 3.67], "Al40": [6.46, 8.91, 7.57], "Al42": [3.05, 7.51, 0.98], "Al46": [3.69, 4.21, 8.57], "N52": [4.59, 6.56, 0.87], "N62": [8.92, 0.07, 10.23], "O65": [1.84, 3.2, 7.23], "O71": [9.29, 0.49, 2.42], "O76": [5.34, 4.94, 9.12], "O78": [7.74, 8.59, 1.75], "O82": [5.38, 9.4, 0.69], "O83": [4.02, 8.0, 9.46], "O84": [6.52, 6.01, 2.51], "O86": [5.38, 8.49, 3.08], "O89": [9.85, 10.16, 4.92], "O90": [8.19, 9.11, 7.91], "O94": [5.81, 7.26, 7.84], "O98": [6.89, 7.19, 10.36], "O108": [8.77, 8.01, 3.9], "Ni112": [7.96, 8.77, 10.22]}}]}